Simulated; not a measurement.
{"formula": "Sr2GaAlS5", "space_group": "Cmc2_1", "property": "electronic permittivity and Born charges", "method": {"name": "HSE06 perturbation theory, with the ions held, on the structure from r²SCAN", "program": "dft", "known_error": "In our tests of HSE06 on 19 crystals without moments, the electronic permittivity was typically 2% from the measured one, and at worst 35% too low."}, "notes": ["The indices and the reflectance, at normal incidence, hold well below the gap and above the vibrations, and the polarisability is by Clausius and Mossotti's relation. A single permittivity is a mean over directions, and the single index and the reflectance follow from the mean electronic permittivity. The principal indices are listed lowest first, and the birefringence is their spread.", "Tensors have x along a and y in the plane of a and b, and a Born tensor is that of the atom at its site's listed position, with a row for each direction of the field. An element's sites are numbered in the structure's order.", "The structure's stability wasn't tested in HSE06.", "The remaining notes are on the crystal's structure and ground state.", "The gap in r²SCAN is typically 20 to 30% too narrow, by our tests."], "caution": "Some of these results are doubtful; see the notes after them.", "structure": {"cell": {"a": 3.729, "b": 17.856, "c": 12.011}, "sites": [["Sr", "4a", 0, 0.1155, 0], ["Sr", "4a", 0, 0.1249, 0.3768], ["Ga", "4a", 0, 0.4378, 0.232], ["Al", "4a", 0, 0.2247, 0.6558], ["S", "4a", 0, 0.045, 0.6249], ["S", "4a", 0, 0.2848, 0.0244], ["S", "4a", 0, 0.3125, 0.2875], ["S", "4a", 0, 0.3494, 0.6849], ["S", "4a", 0, 0.4955, 0.3961]], "relaxed_in": "r²SCAN", "starting_structure": "a calculated one from the Alexandria database"}, "values": {"electronic_permittivity": 5.03, "refractive_index": 2.24, "principal_refractive_indices": [2.203, 2.242, 2.28], "birefringence": 0.078, "reflectance_below_the_gap": 0.147, "electronic_polarisability_Å3_per_formula_unit": 27.4, "electronic_permittivity_tensor": [[5.2, 0, 0], [0, 4.85, 0], [0, 0, 5.03]], "born_charges_e": [{"site": "Sr1", "mean": 2.56, "tensor": [[2.25, 0, 0], [0, 2.65, 0.37], [0, 0.3, 2.77]]}, {"site": "Sr2", "mean": 2.62, "tensor": [[2.39, 0, 0], [0, 2.68, -0.26], [0, 0.08, 2.79]]}, {"site": "Ga", "mean": 2.51, "tensor": [[2.83, 0, 0], [0, 2.44, 0.19], [0, 0.38, 2.26]]}, {"site": "Al", "mean": 3.03, "tensor": [[3.87, 0, 0], [0, 2.83, -0.31], [0, -0.15, 2.39]]}, {"site": "S1", "mean": -2.05, "tensor": [[-2.61, 0, 0], [0, -1.85, -0.14], [0, -0.02, -1.69]]}, {"site": "S2", "mean": -2.22, "tensor": [[-2.69, 0, 0], [0, -1.76, 0.12], [0, 0.19, -2.22]]}, {"site": "S3", "mean": -2.21, "tensor": [[-2.32, 0, 0], [0, -2.35, -0.19], [0, -0.23, -1.97]]}, {"site": "S4", "mean": -2.15, "tensor": [[-1.95, 0, 0], [0, -2.27, -0.03], [0, -0.07, -2.22]]}, {"site": "S5", "mean": -2.08, "tensor": [[-1.77, 0, 0], [0, -2.36, -0.17], [0, -0.26, -2.11]]}]}, "ground_state": {"method": "r²SCAN", "program": "dft", "energy_above_hull_meV_per_atom": 82, "magnetic_order": "none"}, "notes_on_the_results": {"notes": ["Those differ slightly, which adds to the error of any difference between the runs, and can by itself fail a check.", "The field's k-mesh was a little too coarse. So HSE06's response is corrected by two thirds of the change that r²SCAN shows from that mesh to a converged one, since HSE06's electronic permittivity changed by about that share in our tests. Uncorrected, the mean electronic permittivity is 4.92."]}, "run_times": {"this_property": ["HSE06 single point (18 atoms, 10 k-points): 26 s on 16 vCPUs (Intel Xeon).", "HSE06 DFPT permittivity and Born charges with their ground state (18 atoms, 10 k-points): 7.6 min on 16 vCPUs (Intel Xeon).", "r²SCAN DFPT permittivity and Born charges with their ground state (18 atoms, 10 k-points): 47 s on 16 vCPUs (Intel Xeon).", "r²SCAN DFPT permittivity and Born charges with their ground state (18 atoms, 81 k-points, further k-points of its own for the field's response): 2.0 min on 16 vCPUs (Intel Xeon).", "Together these used 2.9 vCPU-hours."]}}